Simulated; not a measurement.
{"material": "amorphous SiO₂/largely crystalline HfO₂ with an oxide layer of 75% V and 25% Sn", "family": "dipole layers between amorphous silica and largely crystalline hafnia", "design": {"dopant": "Sn", "codopant": "V", "share": 75}, "added_cations_1e14_per_cm2": {"Sn": 1.81, "V": 5.44}, "method": "Learned potentials made this structure. NEP89 quenched the two films, and PET-MAD relaxed them, and then, with every mass set to 25 u, melted the middle of the stack at 5000 K, held it at 3200 K for 4.5 ps, cooled it to 1400 K in 9 ps and then to 100 K, and relaxed it. r²SCAN at 500 eV (PAW, Γ point, dipole correction) then relaxed it for up to 12 steps, towards 0.12 eV/Å. Atoms tagged 0 stayed where the potentials put them, and those tagged 2 moved as one body. The undoped stacks' and crystalline oxides' values were calculated beforehand in the DFT code, with the same PAW files. A threshold shift is the vacuum step of a blank, which is the same stack with a layer of HfO₂, less this stack's.", "check_against_measurements": "This method missed its check: for six elements, differences between mean shifts were 0.32 V off, where 0.25 was allowed and predicting no change gives 0.44. That supports a large change's direction, and not its size. The other quantities are unchecked. No measured shift was compared for Sn. No measured shift was compared for V.", "limits": "There is no silicon channel, gate metal or fixed charge, and the layer was put at the interface by hand. The potentials have no explicit long-range electrostatics. PET-MAD's energies favour large dipoles more than r²SCAN's do, so it probably exaggerates differences between layers. The slab's free faces can set its gap. The melt's height is fixed by an assumed volume for each oxide, which the added thickness mostly repeats.", "note": "This is one small glass. Its step scatters from glass to glass by 0.6 to 1.2 V, depending on the layer, so only the mean of many is a prediction. A state's shares are as the DFT code divides it among the atoms, and another division would give other shares.", "zero_of_the_shifts": "The blank only adds HfO₂ to HfO₂, which should shift nothing, yet its vacuum step lies 0.26 ± 0.05 V from that of the stack with no layer, for an unknown cause. So the zero of these shifts is unsure by about that much, and those from the blank were mostly more negative than the measured ones. This layer's mean shift is negative from the blank and positive from the stack with no layer, so the calculation doesn't show which way it moves a threshold.", "threshold_shift_of_all_cells_V": {"mean": -0.144, "standard_error": 0.078, "cells": 119, "mean_from_the_stack_with_no_layer": 0.134}, "r2SCAN": {"vacuum_step_hafnia_less_silica_eV": -0.344, "slab_gap_eV": 1.109, "highest_filled_state_shares": {"Si": 0.0, "O": 0.96, "Hf": 0.04, "Sn": 0.0, "V": 0.0}, "lowest_empty_state_shares": {"Si": 0.01, "O": 0.23, "Hf": 0.02, "Sn": 0.0, "V": 0.75}, "threshold_shift_V": -1.488, "largest_force_left_eV_per_angstrom": 1.883, "dopants": {"Sn": {"effective_coordination_number": 3.14, "oxygen_bond_angstrom": 2.018, "share_of_its_oxygens_on_Si": 0.71, "share_of_its_oxygens_on_Hf": 0.29}, "V": {"effective_coordination_number": 3.93, "oxygen_bond_angstrom": 1.726, "share_of_its_oxygens_on_Si": 0.09, "share_of_its_oxygens_on_Hf": 0.74}}, "Si_O_Si_bridges": 42, "oxygens_on_one_Si": 12, "O_O_bonds": 1}, "structure_from_the_learned_potentials": {"cell_angstrom": [10.5, 10.5, 30.0], "elements": "Si O O O O Si O Si O O O O O O O O Si O O O O Si Si O Si Si Si Si O O O O O O O O O Si O O O Si Si O O O Si O Si Si Si Si O O Si O O O O O O O Si Si O O Si Si O Si O O Hf O O O Hf O O Hf O Hf Hf Hf O O O Hf Hf Hf O O O O O O O O O O O Hf O Hf Hf O O O Hf Hf O Hf O Hf O O O O O Hf Hf O O O O O Hf O O O O Hf Hf O Hf O O O O O O O Hf Hf O Sn V O V O O O O O O O O Sn O O V O V O O O O O V O V", "tags": "111110011001101000000000011101110111111111001001100110110110101100000001212111111121211212121212122122221121111111212222212221112212211122221222111111111111111111111111111", "positions_angstrom": [[3.444, 3.437, 13.011], [7.488, 4.257, 12.517], [5.386, 8.581, 14.65], [4.538, 2.552, 12.19], [4.636, 0.523, 10.46], [8.188, 0.898, 6.858], [1.486, 5.811, 5.209], [5.436, 1.874, 11.037], [10.012, 7.636, 12.487], [5.612, 6.841, 7.205], [10.018, 4.666, 8.468], [9.337, 3.067, 11.194], [7.735, 6.728, 11.529], [2.063, 1.444, 7.829], [8.653, 9.008, 10.574], [3.98, 1.221, 5.88], [5.26, 0.381, 6.451], [0.76, 6.857, 7.524], [5.217, 0.581, 8.051], [10.128, 4.132, 5.962], [8.543, 2.496, 7.184], [6.962, 6.324, 8.004], [1.515, 7.2, 6.118], [6.756, 0.891, 6.046], [4.861, 9.972, 9.159], [2.346, 4.524, 10.445], [0.215, 2.344, 10.754], [4.974, 10.225, 14.769], [9.312, 0.175, 5.883], [5.652, 3.066, 9.934], [7.841, 8.098, 15.712], [6.357, 5.464, 9.207], [3.102, 7.544, 6.332], [2.458, 2.448, 13.735], [6.987, 1.711, 11.566], [2.616, 4.444, 11.998], [6.224, 9.285, 9.719], [0.75, 7.967, 13.522], [1.799, 10.326, 9.872], [10.282, 1.479, 9.426], [5.441, 5.369, 11.552], [8.083, 2.798, 12.204], [1.259, 4.335, 5.922], [4.125, 8.691, 8.466], [1.486, 5.789, 9.833], [7.865, 5.227, 7.138], [2.407, 1.551, 6.198], [7.674, 8.74, 13.179], [6.842, 7.903, 14.439], [0.943, 5.465, 8.345], [9.067, 4.085, 7.217], [7.739, 9.149, 9.201], [6.254, 0.471, 14.1], [0.387, 9.993, 7.748], [8.564, 8.063, 11.918], [3.5, 0.0, 14.215], [1.448, 0.438, 5.502], [0.85, 1.463, 11.906], [3.75, 4.72, 9.65], [7.754, 7.709, 8.436], [1.397, 3.268, 10.096], [8.077, 10.421, 8.203], [6.804, 5.688, 12.386], [5.301, 4.641, 10.093], [0.643, 8.482, 5.565], [5.111, 9.277, 6.126], [0.287, 9.986, 6.124], [4.492, 8.036, 7.01], [2.027, 2.975, 5.465], [0.948, 0.635, 8.749], [1.867, 4.512, 7.425], [2.766, 7.751, 15.916], [8.36, 9.607, 23.253], [8.433, 6.108, 21.163], [4.479, 9.6, 24.739], [3.237, 2.398, 21.11], [4.389, 7.782, 20.554], [3.348, 7.364, 18.824], [4.206, 3.119, 16.491], [2.391, 2.666, 19.317], [0.265, 6.313, 20.38], [2.722, 5.661, 14.996], [0.525, 0.846, 24.35], [1.965, 5.969, 19.456], [7.245, 0.858, 22.97], [3.108, 6.265, 21.074], [8.487, 9.574, 21.092], [5.777, 0.853, 24.363], [1.507, 0.686, 13.597], [3.117, 6.091, 23.259], [3.115, 4.454, 18.641], [1.67, 9.593, 24.777], [6.725, 2.465, 16.554], [4.479, 6.095, 24.741], [0.957, 3.972, 19.89], [1.672, 6.091, 24.778], [10.029, 0.679, 19.216], [6.924, 6.107, 24.791], [1.674, 2.592, 24.777], [7.462, 9.942, 18.224], [4.529, 4.351, 22.776], [0.527, 7.844, 24.354], [4.525, 0.848, 22.778], [0.526, 4.344, 24.353], [9.362, 7.817, 20.541], [0.639, 8.882, 19.998], [4.482, 2.603, 24.732], [1.638, 9.153, 12.776], [6.002, 1.064, 17.977], [9.584, 4.495, 20.576], [8.396, 0.113, 16.036], [4.283, 0.679, 20.579], [6.238, 0.814, 20.263], [8.246, 0.975, 20.278], [9.772, 0.858, 22.766], [3.458, 9.49, 21.231], [9.777, 7.852, 22.77], [4.53, 7.843, 22.781], [9.73, 9.607, 24.724], [5.776, 4.353, 24.365], [8.362, 6.107, 23.259], [7.597, 5.064, 16.64], [7.247, 7.855, 22.973], [6.925, 2.604, 24.785], [6.922, 9.605, 24.782], [4.742, 9.573, 19.033], [7.062, 6.262, 18.543], [9.457, 3.154, 16.667], [1.998, 0.843, 22.962], [9.731, 6.102, 24.732], [1.387, 2.304, 17.564], [8.36, 2.608, 23.254], [3.115, 9.594, 23.26], [6.043, 6.894, 20.114], [4.316, 8.508, 17.38], [5.93, 7.475, 17.426], [9.774, 4.355, 22.77], [2.003, 7.842, 22.969], [7.247, 4.36, 22.975], [1.999, 4.343, 22.964], [2.126, 0.594, 19.582], [9.733, 2.603, 24.726], [5.778, 7.851, 24.368], [3.115, 2.595, 23.255], [5.938, 4.412, 18.311], [8.262, 0.332, 14.051], [1.234, 8.163, 16.66], [8.472, 4.58, 18.936], [4.449, 4.386, 17.423], [4.006, 4.559, 14.028], [8.57, 2.197, 13.594], [0.346, 8.212, 15.094], [1.367, 4.373, 15.671], [0.572, 1.536, 15.212], [10.148, 9.256, 17.428], [7.699, 2.043, 18.654], [8.578, 7.586, 18.706], [2.193, 8.611, 10.816], [5.036, 10.348, 16.446], [8.671, 2.706, 21.138], [7.816, 3.562, 17.324], [6.616, 6.416, 13.833], [0.59, 2.883, 16.212], [10.04, 10.233, 13.563], [4.108, 5.782, 16.491], [1.71, 6.668, 13.59], [2.037, 9.479, 17.535], [4.315, 1.82, 18.784], [8.446, 9.245, 17.039], [1.009, 6.804, 17.621], [0.838, 10.147, 18.942]]}, "structure_after_r2SCAN": {"cell_angstrom": [10.5, 10.5, 30.0], "elements": "Si O O O O Si O Si O O O O O O O O Si O O O O Si Si O Si Si Si Si O O O O O O O O O Si O O O Si Si O O O Si O Si Si Si Si O O Si O O O O O O O Si Si O O Si Si O Si O O Hf O O O Hf O O Hf O Hf Hf Hf O O O Hf Hf Hf O O O O O O O O O O O Hf O Hf Hf O O O Hf Hf O Hf O Hf O O O O O Hf Hf O O O O O Hf O O O O Hf Hf O Hf O O O O O O O Hf Hf O Sn V O V O O O O O O O O Sn O O V O V O O O O O V O V", "tags": "111110011001101000000000011101110111111111001001100110110110101100000001212111111121211212121212122122221121111111212222212221112212211122221222111111111111111111111111111", "positions_angstrom": [[3.224, 3.376, 13.019], [7.367, 4.306, 12.429], [4.959, 8.558, 14.374], [4.348, 2.466, 12.257], [4.567, 0.488, 10.476], [8.188, 0.898, 6.858], [1.486, 5.811, 5.209], [5.302, 1.842, 11.118], [9.696, 7.551, 12.616], [5.612, 6.841, 7.205], [10.018, 4.666, 8.468], [9.19, 2.936, 11.274], [7.516, 6.797, 11.473], [2.063, 1.444, 7.829], [8.593, 9.026, 10.603], [3.98, 1.221, 5.88], [5.26, 0.381, 6.451], [0.76, 6.857, 7.524], [5.217, 0.581, 8.051], [10.128, 4.132, 5.962], [8.543, 2.496, 7.184], [6.962, 6.324, 8.004], [1.515, 7.2, 6.118], [6.756, 0.891, 6.046], [4.861, 9.972, 9.159], [2.309, 4.514, 10.477], [0.075, 2.274, 10.763], [4.549, 10.134, 14.78], [9.312, 0.175, 5.883], [5.614, 3.031, 10.046], [7.26, 8.178, 15.702], [6.31, 5.408, 9.167], [3.102, 7.544, 6.332], [2.017, 2.453, 13.485], [6.828, 1.643, 11.736], [2.713, 4.591, 12.009], [6.22, 9.297, 9.723], [0.479, 7.83, 13.575], [1.771, 10.294, 9.868], [10.267, 1.546, 9.327], [5.28, 5.386, 11.487], [7.919, 2.807, 12.275], [1.259, 4.335, 5.922], [4.125, 8.691, 8.466], [1.484, 5.78, 9.836], [7.865, 5.227, 7.138], [2.407, 1.551, 6.198], [7.366, 8.799, 13.127], [6.454, 7.948, 14.298], [0.943, 5.465, 8.345], [9.067, 4.085, 7.217], [7.732, 9.155, 9.196], [5.896, 0.465, 14.357], [0.387, 9.993, 7.748], [8.354, 8.105, 11.932], [3.122, 0.023, 14.174], [1.448, 0.438, 5.502], [0.588, 1.172, 11.788], [3.675, 4.586, 9.582], [7.754, 7.709, 8.436], [1.303, 3.263, 10.331], [8.077, 10.421, 8.203], [6.633, 5.718, 12.31], [5.224, 4.607, 10.047], [0.643, 8.482, 5.565], [5.111, 9.277, 6.126], [0.287, 9.986, 6.124], [4.492, 8.036, 7.01], [2.027, 2.975, 5.465], [0.948, 0.635, 8.749], [1.867, 4.512, 7.425], [2.311, 7.414, 16.158], [7.624, 9.27, 23.461], [7.751, 5.773, 21.36], [3.743, 9.264, 24.947], [2.472, 2.061, 21.338], [3.612, 7.405, 20.895], [2.675, 7.181, 19.057], [4.099, 2.461, 16.849], [1.646, 2.392, 19.57], [-0.391, 6.017, 20.553], [2.434, 5.46, 15.113], [-0.211, 0.509, 24.558], [1.29, 5.704, 19.563], [6.509, 0.522, 23.178], [2.372, 5.888, 21.25], [7.786, 9.296, 21.267], [5.04, 0.516, 24.572], [1.14, 0.647, 13.588], [2.381, 5.755, 23.467], [2.437, 4.152, 18.815], [0.934, 9.257, 24.986], [6.64, 2.08, 17.074], [3.743, 5.758, 24.949], [0.21, 3.685, 20.03], [0.935, 5.754, 24.986], [9.32, 0.43, 19.237], [6.188, 5.77, 25.0], [0.938, 2.255, 24.985], [6.876, 9.934, 18.155], [3.793, 4.014, 22.984], [-0.209, 7.507, 24.563], [3.789, 0.512, 22.986], [-0.21, 4.007, 24.562], [8.71, 7.499, 20.792], [-0.072, 8.64, 20.135], [3.746, 2.266, 24.941], [1.317, 9.05, 12.855], [5.074, 0.886, 18.078], [8.927, 4.181, 20.866], [8.228, 0.134, 16.038], [3.63, 0.446, 20.8], [5.595, 0.646, 20.316], [7.59, 0.578, 20.372], [9.036, 0.521, 22.974], [2.837, 9.201, 21.365], [9.04, 7.515, 22.979], [3.793, 7.506, 22.989], [8.993, 9.27, 24.932], [5.04, 4.017, 24.574], [7.626, 5.77, 23.467], [6.949, 4.934, 16.794], [6.511, 7.518, 23.181], [6.189, 2.268, 24.994], [6.186, 9.268, 24.991], [4.01, 9.67, 19.01], [6.304, 6.225, 18.746], [9.096, 3.285, 16.802], [1.262, 0.507, 23.17], [8.994, 5.765, 24.94], [0.926, 2.073, 17.638], [7.624, 2.271, 23.463], [2.379, 9.258, 23.468], [5.367, 6.851, 20.327], [3.608, 8.399, 17.604], [5.214, 7.341, 17.55], [9.038, 4.019, 22.978], [1.267, 7.505, 23.177], [6.511, 4.024, 23.183], [1.263, 4.006, 23.172], [1.421, 0.312, 19.705], [8.997, 2.266, 24.934], [5.042, 7.514, 24.576], [2.379, 2.258, 23.464], [5.256, 4.35, 18.682], [7.884, 0.4, 14.063], [0.669, 7.891, 16.77], [7.918, 4.423, 19.074], [3.903, 3.85, 17.745], [3.745, 4.316, 14.235], [8.256, 2.302, 13.758], [0.001, 8.136, 15.13], [1.069, 4.193, 15.768], [0.201, 1.566, 15.184], [9.539, 8.898, 17.541], [6.893, 2.015, 18.601], [7.884, 7.335, 19.002], [2.333, 8.774, 11.024], [4.438, 10.101, 16.45], [7.968, 2.348, 21.211], [7.568, 3.65, 17.58], [6.386, 6.423, 13.762], [0.211, 2.786, 16.314], [9.646, 10.288, 13.536], [3.636, 5.174, 16.754], [1.414, 6.527, 13.725], [1.412, 9.222, 17.654], [3.601, 1.755, 19.086], [7.916, 9.286, 16.983], [0.371, 6.526, 17.709], [0.149, 9.868, 19.051]]}, "run_times": ["melt and quench of 2 cells with the learned potential PET-MAD, 64 runs (171 atoms): 2,137 to 6,844 s each on 4 vCPUs (AMD EPYC, Intel Xeon).", "r²SCAN relaxation, 128 runs (171 atoms): 112 to 1,856 s each on 16 vCPUs (AMD EPYC, Intel Xeon).", "HSE06 single point, 4 runs (171 atoms): 634 to 1,281 s each on 16 vCPUs (AMD EPYC, Intel Xeon)."]}